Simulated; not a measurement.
{"formula": "Ca2ScRh4As3", "space_group": "P-4m2", "property": "optical response and colour of a metal", "method": {"name": "r²SCAN", "program": "dft", "known_error": "In our tests on 21 metals, its reflectance near 633 nm missed the measured one by 4 percentage points in the median, but by 19 to 28 in copper, TiN and AuAl₂, and in an earlier test by 38 in VN."}, "notes": ["The spectrum is that of independent particles, without local fields or spin–orbit coupling. The free electrons' damping isn't calculated, but taken as 0.1 eV. The transitions between bands are smeared by 0.1 eV, and their lifetimes, which would smooth peaks and dips, are left out.", "A reflectance is a flat surface's at normal incidence, and the colour is that of its mirror reflection in daylight. They and ε are means over polarisations. The film is free-standing and has that mean ε, and the sunlight is AM1.5G. The sphere is far smaller than the wavelength, and a value for a range is a mean over photon energy. The dip is the lowest clear local minimum from 390 to 750 nm, and its place is only rough.", "The lowest plasmon is taken as the first energy at which ε₁ rises through zero with an ε₂ under 2, or under 5 if that zero is sharp. The strongest peak of energy loss can lie far higher. Over 8 eV ε₁ often grazes zero, so the plasmon can be many eV wide, and another zero could have counted. Its energy hasn't been tested against measurement."], "values": {"unscreened_plasma_energy_of_free_electrons_eV": 2.7, "least_unscreened_plasma_energy_over_polarisations_eV": 2.57, "polarisation_of_plasmon_and_onset": "along c", "lowest_plasmon_eV": 15.04, "interband_onset_eV": null, "reflectance_percent": {"450 nm": 45, "550 nm": 44, "633 nm": 48, "650 nm": 47}, "permittivity_at_633_nm": {"ε1": 4.2, "ε2": 17}, "dip_in_reflectance": {"wavelength_nm": 740, "reflectance_percent": 43}, "interband_ε2": {"0.5 eV": 49, "0.75 eV": 51, "1 eV": 26, "1.25 eV": 20, "1.5 eV": 13, "2 eV": 16, "3 eV": 14, "5 eV": 7.0}, "colour_CIELAB": {"L*": 73, "a*": 4, "b*": 1, "C*": 4}, "sunlight_absorbed_by_an_opaque_piece_percent": 50, "daylight_through_a_10_nm_film_percent": 32, "width_of_hyperbolic_range_eV": 0.0, "absorption_of_a_small_sphere_in_water_um2_per_um3": {"400 to 700 nm": 15, "700 to 1350 nm": 7.1}, "mean_interband_ε2_from_800_to_2500_nm": 31}, "structure": {"cell": {"a": 4.063, "c": 10.961}, "sites": [["Ca", "2g", 0, 0.5, 0.2643], ["Sc", "1a", 0, 0, 0], ["Rh", "1c", 0.5, 0.5, 0.5], ["Rh", "1d", 0, 0, 0.5], ["Rh", "2g", 0, 0.5, 0.8501], ["As", "1b", 0.5, 0.5, 0], ["As", "2g", 0, 0.5, 0.6309]], "relaxed_in": "r²SCAN", "starting_structure": "a calculated one from the Alexandria database"}, "ground_state": {"method": "r²SCAN", "program": "dft", "energy_above_hull_meV_per_atom": 39, "magnetic_order": "none"}, "notes_on_the_results": {"notes": ["The free electrons' plasma energy is 2.70 eV (2.6 across c and 2.9 along c). The plasmon is given for light polarised along c, where the crystal conducts best. That polarisation's ε₁ first rises through zero at 0.30 eV, but with an ε₂ of 100 that is too damped to count as a plasmon. The lowest zero that is sharp, or has little loss, is the plasmon at 15.04 eV.", "Up to 8 eV, the mean ε₂ of the transitions between bands has a local peak of 17 at 1.9 eV. For light polarised along c, the ε₂ of the transitions between bands is already over 1 at 0.3 eV, the lowest energy that is looked at, so no onset is given. A clear window, in which it stays under 1 just above the plasmon, is looked for only where the plasmon lies under 5 eV.", "At 633 nm, by axis, ε is 8.4 + 14i across c and −4.3 + 22i along c. Depending on the polarisation, it reflects 43% across c and 59% along c, a contrast of 17 points by the unrounded values.", "Between 0.5 and 5 eV, a small sphere of it in water absorbs with its most prominent peak at 3.52 eV, where its cross-section for each volume is 38 μm² per μm³ and ε is −2.4 + 7.6i for the polarisation that absorbs most. By 5 eV that cross-section has risen further, to 61. The sphere's plasmon needs ε₁ near −3.5 and a small ε₂.", "From 5.57 eV to 6.79 eV, ε₁ is negative for one polarisation and positive for another, and that is the widest of several such stretches. But to count as hyperbolic it has to be larger in size than ε₂ in both, and no such range is 0.05 eV wide. Within that stretch it comes nearest at 5.92 eV, where ε is 0.91 + 5.9i across c and −1.3 + 6.0i along c."]}, "run_times": {"this_property": ["r²SCAN single point with independent-particle optics (10 atoms, 324 k-points, 162-point k-mesh for the optics, 163 bands, k·p interpolation between the k-points): 2.1 min on 4 vCPUs (AMD EPYC)."]}}